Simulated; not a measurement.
{"formula": "Y3Cu3Sb4", "space_group": "I-43d", "property": "point defect", "of": {"defect": "Zr on Y's site"}, "method": {"name": "r²SCAN supercell at one k-point, searched from several starting structures in PBEsol, corrected for its size, and set against HSE06's band edges", "program": "VASP 6.6.1, with our DFT code for the band edges and the permittivity, and pydefect 0.10.1 for the correction"}, "notes": ["Only the nearest neighbours are listed, so longer bonds may be left out."], "caution": "Some of these results are doubtful; see the notes after them.", "values": {"host_band_gap_eV": 0.63, "stable_charges": [1, 0], "transition_levels": [{"charges": "+1/0", "above_valence_band_eV": 0.62, "below_conduction_band_eV": 0.01, "kind": "shallow donor"}], "formation_energy_with_fermi_level_at_valence_band_top_eV": {"+1": 0.29, "0": 0.91}, "formation_energy_with_fermi_level_in_mid_gap_eV": 0.6, "growth_for_these_energies": {"favours_the_defect": "most", "chemical_potentials_from_elements_at_0_K_eV": {"Zr": -1.91, "Y": -2.8}, "in_equilibrium_with": ["the phases into which the crystal would decompose, in its place", "elemental Cu", "solid YCuSb₂ from the Materials Project", "solid ZrSb₂ from the Materials Project"]}}, "structure": {"cell": {"a": 9.569}, "sites": [["Y", "12a", 0.375, 0, 0.25], ["Cu", "12b", 0.875, 0, 0.25], ["Sb", "16c", 0.0782, 0.0782, 0.0782]], "relaxed_in": "r²SCAN", "starting_structure": "a calculated one from the Materials Project"}, "ground_state": {"method": "r²SCAN", "program": "our DFT code", "energy_above_hull_meV_per_atom": 8, "magnetic_order": "none"}, "notes_on_the_results": {"notes": ["Charges from +1 to −1 were calculated, in a supercell of 60 atoms whose images lie 9.6 Å apart. There, at one mean-value k-point, away from Γ, VASP relaxed ten defect structures with PBEsol, and then, with r²SCAN, the best at each charge that the defect held. A relaxation stops, often at its first step in the second functional, once it is predicted to gain under 4 meV more in the first or 8 meV in the second, and that gain is counted. One that runs out of steps may have up to 50 meV left. The size correction (after Kumagai and Oba) uses a static permittivity of 28, from our DFT code's perturbation theory with r²SCAN. That functional gives this crystal a direct gap of only 0.48 eV, so the permittivity is a rough one, from a coarse k-mesh that avoids the points of high symmetry.", "Aligned by the mean electrostatic potential, HSE06's valence-band top lies 0.18 eV below r²SCAN's, and its conduction-band bottom 0.02 eV above r²SCAN's, whose gap is 0.44 eV with the supercell's settings. These values leave out spin–orbit coupling, which narrows the ground state's gap by 0.09 eV. Unless it is said below, a deep level stays put while those edges move, so its depth changes by that edge's shift.", "The level (+1/0) is shallow: no deeper state of its electron was found by a search that began in PBEsol, and a hydrogen-like model with a calculated band mass of 0.29 free-electron masses binds it by under 0.01 eV.", "At a charge of +1, it has 4 Cu at 2.85 to 2.88 Å and 8 Sb at 3.23 to 3.34 Å, where Y had 4 Cu at 2.93 Å and 8 Sb at 3.26 to 3.37 Å.", "These energies put the crystal 8 meV per atom above its competing phases of other formulas, which is within the functional's error, so it is taken as level with them, which narrows the chemical potentials' range or fixes them.", "Where Zr has a partly filled d or f shell, its levels are less sure, since r²SCAN misplaces such a shell. At a charge of −1 the extra electrons spread widely from each of the search's usual starting structures that settled in PBEsol, whose conduction band lies too low. So four distorted starting structures were relaxed again at a k-point where that band lies 0.39 eV higher. None gave a settled structure with those electrons localised in the gap. A DX centre isn't ruled out.", "The remaining notes are on the crystal's structure and ground state.", "In r²SCAN, a gap as narrow as this crystal's is often half the real one, or less."], "on_the_method": {"known_error": "Twenty donors' levels were 0.15 eV from measured ones on average, but the seven deeper than 0.1 eV were 0.4 off and the worst 1.4; formation energies were 0.5 eV off for Schottky and Frenkel pairs, nearly all in halides, and a like calculation of neutral oxygen vacancies was 0.8 eV off."}}, "run_times": {"this_property": ["Our DFT code, r²SCAN single point (20 atoms, 3×3×3 k-mesh): 8 s on 4 vCPUs (Intel Xeon 6975P-C).", "Our DFT code, HSE06 single point with band energies (20 atoms, 32 k-points, bands at 1 k-point): 2.5 min on 16 vCPUs (AMD EPYC).", "Our DFT code, r²SCAN single point with band energies (20 atoms, 4×4×4 k-mesh, bands at 4 k-points): 22 s on 4 vCPUs (AMD EPYC).", "Our DFT code, r²SCAN DFPT permittivity and Born charges with their ground state (20 atoms, 3×3×3 k-mesh): 4.9 min on 16 vCPUs (AMD EPYC).", "Our DFT code, r²SCAN DFPT Γ-point phonons with their ground state (20 atoms, 3×3×3 k-mesh): 21 min on 16 vCPUs (AMD EPYC).", "pydefect, finite-size charge corrections, 9 runs: 2 s each on 4 vCPUs, summing to 18 s.", "Its runs, timed or not, include those on the perfect crystal, and any on an element, but not those behind its hull of competing phases."]}}